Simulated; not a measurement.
{"step": "Si2H6* → SiH3SiH2* + H*", "face": "NiSi₂(111)", "about": "Part of a network of reactions for the thermal atomic layer deposition of NiSi2 on itself. The slab was cut from the crystal at rev-vdW-DF2's lattice (a = 5.437 Å), and is 10.9 Å thick, with its lowest 50% of atoms held and Si outermost. In rev-vdW-DF2 it had the lowest surface energy of 18 endings of 9 low-index faces that aren't polar, each in its smallest cell, at chemical potentials midway between those of the film's equilibria with its two neighbouring solids. In rev-vdW-DF2's tests of this slab with Cl, CO and an adatom, a finer k-mesh than the energies' moved an energy of adsorption by up to 0.02 eV (2.5%), a wider cell (where the site was the same) by 0.009 eV (1.1%), and more held layers by 0.01 eV (1.2%), where the percentages are of those energies' mean size.", "method": "Plane-wave PAW DFT in our DFT code. rev-vdW-DF2 made the structures and vibrations, from starts that learned potentials proposed, and r²SCAN+rVV10, optB88-vdW and RPBE are single points on those structures. optB88-vdW is close kin to rev-vdW-DF2, so their agreement shows little, and RPBE has no dispersion, so it binds large fragments too weakly. A star marks what is adsorbed. Each fragment is alone in its cell on a clean face, where a film that grows is crowded and rough. Energies are electronic, with no zero-point energy unless they say so. The slab is Ni36Si72, with its lowest 54 atoms held, in a cell of 1.15 nm² by 30 Å, with a dipole correction. Its k-mesh is 2×2 shifted for structures and 3×3 shifted for energies, which are extrapolated from a Gaussian smearing of 0.2 eV. Each energy had a search for lower electronic states. rev-vdW-DF2's also tested for a magnet, and the other methods have spin only where it found one. Wavenumbers are with the slab held still, so by the reduced mass the stretch of a bond to one of its atoms is too low, by up to about half where that atom is much the lighter. Reactants and products are each at their lowest found, and apart, from runs that aren't among those timed here. For a metal complex that any cycle doses, a whole silane, H2, O2, O3 and N2O, that is only among the forms in which it lands from the gas. Free molecules and solids were relaxed in rev-vdW-DF2 too, in cells and meshes of their own, and each method has one cutoff for them and the slab. Atoms count as bonded within 1.22 times the sum of their covalent radii plus 0.1 Å, and hollows of different stacking aren't told apart.", "search": "The learned potential PET-MAD began 18 scans and 40 guesses with the bonds half made, and refined the lowest, which it also tried at 24 other places. Another learned potential climbed from 32 copies of the lowest tops. DFT tried 3 of the lowest paths, and a lower one may exist. Moves between sites and conformers are taken to be faster than the step. One calculator jumped between all these structures, which is the likely cause of any warning on its trajectory's energy.", "known_errors": ["Against 15 barriers of small molecules on Ru, Rh, Ir and NiAl, derived from measurements (three are those of functionals that match molecular beams, one of them RPBE), the mean absolute error was 0.41 eV (46% of the mean size) in rev-vdW-DF2, 0.50 (55%) in r²SCAN+rVV10, 0.35 (39%) in optB88-vdW and 0.16 (18%) in RPBE. On average rev-vdW-DF2 put the 7 from the gas 0.56 eV (77%) too low, the 5 splittings on the surface 0.29 eV (31%) too low and the 3 recombinations 0.28 eV (22%) too high. In rev-vdW-DF2, 29 differences between them of over 0.2 eV (0.87 on average) were 58% off, and 86% had the right sign. So rev-vdW-DF2 missed our pass mark (0.2 eV and 25%, with differences under 50% off and 85% right in sign). RPBE met it. Trends between faces are barely tested. No measured case had a halogen, a precursor or a large ligand, or was on Mo or a silicide.", "A random 162 steps were searched again on PET-MAD alone, about three times as hard and from another seed. In rev-vdW-DF2 its top was over 0.1 eV lower (about 14% of a typical barrier) in 24, and that much higher in 11. Only 10 of the lower ones were converged saddles that lead to the products, and those were at most 0.5 eV lower.", "As a test of the program alone, VASP made r²SCAN+rVV10 single points on the same structures for 1099 steps of smaller fragments without spin. Its barriers differed from our DFT code's by a mean 0.004 eV (0.6% of their mean size), and by at most 0.03."], "outcome": "The top is a saddle that was converged on DFT's forces, with a negative curvature along its mode. DFT relaxations from its two sides gave the structures before and after it. Those could stop at 0.05 eV/Å, so either may be a shelf and no true minimum.", "top_above_the_reactants_eV": {"rev-vdW-DF2": 0.55, "r²SCAN+rVV10": 0.57, "optB88-vdW": 0.6, "RPBE": 0.67, "range": "0.12 eV, 20% of their mean size (0.05 eV without RPBE)"}, "top_above_the_free_molecule_eV": {"rev-vdW-DF2": 0.19, "r²SCAN+rVV10": 0.22, "optB88-vdW": 0.16, "RPBE": 0.87, "range": "0.71 eV, 197% of their mean size (0.06 eV without RPBE)", "signs": "agree"}, "reaction_energy_eV": {"rev-vdW-DF2": -0.76, "r²SCAN+rVV10": -0.98, "optB88-vdW": -0.74, "RPBE": -0.68, "range": "0.30 eV, 38% of their mean size (0.24 eV without RPBE)", "signs": "agree"}, "rates": {"about": "By transition-state theory, at kT/h over the highest in free energy of the top and the two sides, with no tunnelling, diffusion or count of equivalent paths. Where two fragments meet, a constant is per site, and is to be multiplied by both coverages. The adsorbate's atoms vibrate harmonically on a rigid slab, with imaginary modes and those under 50 cm⁻¹ raised to that, which understates the entropy of what is loosely bound.", "°C": [200, 300, 400], "forward": {"rev-vdW-DF2_zero_point_change_to_the_top_eV": -0.1, "rev-vdW-DF2_prefactor_over_the_top_at_300_°C_per_s": "6.8e+11", "log10_rate_constant_per_s": {"rev-vdW-DF2": [7.0, 7.9, 8.5], "r²SCAN+rVV10": [6.8, 7.7, 8.4], "optB88-vdW": [6.5, 7.5, 8.1], "RPBE": [5.7, 6.8, 7.6], "range": [1.3, 1.1, 0.9], "range_without_RPBE": [0.5, 0.4, 0.4]}}, "backward": {"rev-vdW-DF2_zero_point_change_to_the_top_eV": -0.08, "rev-vdW-DF2_prefactor_over_the_top_at_300_°C_per_s": "3.7e+12", "log10_rate_constant_per_s": {"rev-vdW-DF2": [-0.5, 1.8, 3.4], "r²SCAN+rVV10": [-3.1, -0.3, 1.6], "optB88-vdW": [-0.8, 1.6, 3.2], "RPBE": [-1.0, 1.4, 3.1], "range": [2.6, 2.1, 1.8], "range_without_RPBE": [2.6, 2.1, 1.8]}}, "from_the_gas": {"about": "Of an ideal gas that is trapped at every collision, and then either leaves or takes this step, on 15 sites a nm².", "collisions_per_site_and_s_at_10_Pa": [10000.0, 9300.0, 8600.0], "log10_chance_per_collision": {"rev-vdW-DF2": [-4.8, -4.4, -4.1], "r²SCAN+rVV10": [-5.1, -4.7, -4.3], "optB88-vdW": [-4.5, -4.1, -3.9], "RPBE": [-12.1, -10.4, -9.2], "range": [7.6, 6.3, 5.3], "range_without_RPBE": [0.6, 0.6, 0.4]}}}, "in_rev-vdW-DF2": {"apart": {"Si2H6*": "no bond to the slab", "H*": "H to 1 Si", "SiH3SiH2*": "Si to 1 Si"}, "along_the_path": {"before": {"eV_against_the_top_on_the_structures_mesh": -0.58, "parting_Si1–H2_Å": 1.5, "bonded": "no bond to the slab"}, "top": {"eV_against_the_top_on_the_structures_mesh": 0.0, "parting_Si1–H2_Å": 1.73, "bonded": "Si to 1 Si; H to 1 Si"}, "after": {"eV_against_the_top_on_the_structures_mesh": -1.31, "parting_Si1–H2_Å": 3.79, "bonded": "Si to 1 Si; H to 1 Si"}}, "at_the_top": {"bonds_to_the_slab_Å": {"Si1–Si(s)": [2.72], "H2–Si(s)": [1.79]}, "own_bonds_Å": {"Si1–H2": 1.73, "Si1–H3": 1.51, "Si1–H4": 1.5, "Si1–Si5": 2.37, "Si5–H6": 1.5, "Si5–H7": 1.5, "Si5–H8": 1.5}, "bader_charge_e": -0.23, "bader_charges_e": {"Si1": 1.55, "H2": -0.48, "H3": -0.62, "H4": -0.63, "Si5": 1.9, "H6": -0.66, "H7": -0.64, "H8": -0.65}, "work_function_eV": {"clean": 4.74, "with_it": 4.9}, "largest_move_of_a_slab_atom_Å": 0.16, "wavenumbers_cm-1": "515i 45 63 85 117 166 204 355 391 433 493 601 610 786 817 862 899 907 1166 2018 2105 2113 2125 2137", "structure_Å": "Si1 0.00 0.00 2.52; H2 -0.62 -1.17 1.42; H3 -1.13 -0.43 3.44; H4 1.24 -0.71 2.97; Si5 0.09 2.27 3.18; H6 1.02 3.08 2.33; H7 0.53 2.38 4.61; H8 -1.28 2.86 3.06; Si(s) 0.92 0.79 0.09; Si(s) -0.90 -2.33 0.08"}}, "notes": ["Si2H6* is taken as it lands from the gas, with no full bond from its Si to the slab. A form with one may be much lower, and may be the one in which it lands on another face.", "In RPBE the reactant lies above the free molecule at this structure, so that method's rates here mean little."], "run_times": ["a search for a fragment's poses with the learned potential PET-MAD (116 atoms): 408 s on 16 vCPUs (AMD EPYC).", "a search for a step's saddles with the learned potential PET-MAD (116 atoms): 2,474 s on 16 vCPUs (AMD EPYC).", "rev-vdW-DF2 search for a saddle and its ends in our DFT code, with the learned potential PET-MAD choosing the steps (116 atoms): 1,362 s on 16 vCPUs (AMD EPYC).", "rev-vdW-DF2 relaxation of a slab in our DFT code (108 atoms): 33 s on 16 vCPUs (AMD EPYC).", "rev-vdW-DF2 single point on a slab in our DFT code, with a search for lower electronic states, 3 runs (108 to 116 atoms): 26 to 335 s each on 16 vCPUs (AMD EPYC).", "r²SCAN+rVV10 single point on a slab in our DFT code, with a search for lower electronic states, 2 runs (108 to 116 atoms): 154 to 223 s each on 16 vCPUs (AMD EPYC).", "optB88-vdW single point on a slab in our DFT code, with a search for lower electronic states, 2 runs (108 to 116 atoms): 47 to 54 s each on 16 vCPUs (AMD EPYC).", "RPBE single point on a slab in our DFT code, with a search for lower electronic states, 2 runs (108 to 116 atoms): 34 to 50 s each on 16 vCPUs (AMD EPYC).", "searches for saddles and their ends with a learned potential, and not DFT (116 atoms): 13 s on one shared H100.", "rev-vdW-DF2 force constants of an adsorbate by finite differences in our DFT code, 2 runs (116 atoms): 483 to 532 s each on 16 vCPUs (AMD EPYC)."]}